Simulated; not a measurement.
{"what": "Modifying a surface, as before an etch: added HCl, on bare amorphous HfO₂", "coverage": "12 HCl molecules in the cell, which is 10.0 per nm²", "series": "The coverage changes, through 1, 3, 6, 9, 12 and 18 in the cell.", "method": "Plane-wave PAW DFT in our DFT code, with a smooth cutoff centred on 570 eV, a Γ-centred 2×2 mesh, a dipole correction, and Gaussian smearing of 0.02 eV, extrapolated to zero. Slabs and gases were relaxed in r²SCAN+rVV10. RPBE, rev-vdW-DF2 and HSE06 are single points on the r²SCAN+rVV10 structures and lattice, and of those only rev-vdW-DF2 has dispersion. The cell keeps the untreated lattice, so a modified layer can be strained. Energies have no zero-point, thermal or spin–orbit terms, and none is a barrier. Each slab's energy had a search for lower electronic states, spin-polarised ones included (a lighter one in HSE06). Each gas is the lowest of a few shapes, in each functional's own lowest spin, which needn't be the measured ground state.", "starting_surface": "Hf₂₈H₆O₅₉, over 119.5 Å². The slab was cut from a glass that the learned potential PET-MAD-S 1.6 quenched from the melt, and that r²SCAN+rVV10 relaxed to zero stress. Its lower part is held, and carries three split water molecules. That potential placed the water, and annealed the slab, and r²SCAN+rVV10 then chose among several forms. This is one patch of 1.2 nm² of one glass, whose sites differ from each other and from other patches'.", "search": "Basin hopping with short anneals, on the learned potentials PET-MAD-XS and PET-MAD-S (1.6), which have no spin, tried 11,421 structures, with the added atoms on the surface, in its bonds and beneath it. From the lowest, 400 more were tried on another learned potential. The lowest structures at a neighbouring coverage (after a further search) and with other added elements were also tried here, first on a learned potential. The structure shown was missed by this coverage's own search, and found by a further search from a neighbouring coverage's lowest. The surface's own atoms could move, but none was added or lost. A structure didn't count if a molecule had come off (but for a hydride that hydrogen bonds hold), if two like added atoms had bonded, if one lay among the held atoms, or if it stood over 6 Å above the starting top. DFT calculated 32 of them and relaxed 26, with PET-MAD-S choosing the optimiser's steps. The lowest in this cell needn't be the real surface's form, nor one that it can reach.", "known_errors": "This surface's values haven't been checked against measurements. On elemental metals, r²SCAN+rVV10 overbound 14 measured adatoms by a mean 12% of their bonds (0.41 eV), and RPBE erred by 5%. Against nine measured enthalpies of reactions among main-group gases, the bare electronic energies were off by a mean 2% (0.16 eV) in r²SCAN+rVV10, 8% in RPBE, 5% in rev-vdW-DF2 and 2% in HSE06. Against four of tungsten's fluorides, which also lack spin–orbit coupling, r²SCAN+rVV10 overbound by a mean 7% (0.9 eV). Removal energies haven't been checked against measurements, and aren't etch rates. They can jump by several eV between coverages, with how well the hole heals. Of about 1,600 whose remaining atoms another calculation also reached, a fifth were over 10% lower with the rest in its lowest known form. RPBE's removal energies can be far below the others'. In one test each on Si, TiN and HfO₂, relaxing the slabs in RPBE at its own volume raised them by 1, 5 and 19% (up to 0.65 eV), which closed under a fifth of that difference. A second search, twice as hard and from another seed, ended over 0.05 eV a cell above or below the first in 3 of 78 plain overlayers, and in 33 of 76 rebuilt layers. Those 33 differed by a median 3% of the mean reaction energy (0.04 eV), and four by over 10%. On the same structures and one k-point, VASP differed from our DFT code by a mean 0.7% in both 173 reaction energies (0.01 eV) and 100 removal energies (0.03 eV). Lower structures can still have been missed. A rebuilt layer's shift of levels depends on the structure that its search ended in, which all the methods share. In 76 such layers a second search moved it by a mean 22% (0.24 eV) in r²SCAN+rVV10, and by up to 2 eV, with a change of sign. It moved 78 plain overlayers' shifts by a mean 4%, and seven of those by 0.05 to 0.5 eV.", "lowest_structure_in_r²SCAN+rVV10": "Back bonds broken in the cell: 9. Added atoms that lie beneath a neighbour, other than H on N, O or a halogen: 2. Atoms other than H, N, O, S and halogens that lie over 1.2 Å from the starting places that they best match: 1 Hf (up to 7.2 Å; 1 lifted by over 1.5 Å, and at most 3.9). Still whole: 1 of the 12 HCl. New bonds among the surface's own atoms: 3 Hf–O. Formed, and still on the surface: 4 H₂O (4 bonded to an atom of the surface).", "reaction_energies_eV (negative is downhill)": [{"reaction": "HCl(g) → HCl(surface, split or whole)", "mean_from_the_starting_surface": {"r²SCAN+rVV10": -1.25, "RPBE": -0.58, "rev-vdW-DF2": -1.08, "HSE06": -0.97}, "methods_on_its_sign": "they agree", "mean_from_9_to_12_in_the_cell": {"r²SCAN+rVV10": -0.57, "RPBE": -0.11, "rev-vdW-DF2": -0.5, "HSE06": -0.34}}], "taking_off_an_atom": {"about": "The energy to take one atom of the surface into the gas, alone or with ligands from within 5 Å. PET-MAD-S ranked up to 12 unlike atoms that have enough within that reach, mostly with only their own and the nearest others, and DFT relaxed what the easiest of those left behind. That had no further search, so each value is an upper bound on its reaction's energy in this cell. A lone atom was taken from a modified site. Bonds and moves are net changes, since a like atom can drop into the hole. Only these products were tried.", "from_this_surface": [{"leaves_as": "HfCl₄(g)", "its_unpaired_electrons_in_r²SCAN+rVV10": 0, "energy_eV": {"r²SCAN+rVV10": 1.8, "RPBE": 0.42, "rev-vdW-DF2": 1.58, "HSE06": 1.02}, "methods_on_the_sign": "they agree", "bonds_cut": {"Hf–Cl": 2}, "net_bonds_gained_by_the_rest": {"Hf–Cl": 1}, "its_ligands": "It had 4 of its 4 ligands already.", "atoms_tried": 1, "largest_move_of_the_rest_Å": 1.63}, {"leaves_as": "H₂O(g)", "its_unpaired_electrons_in_r²SCAN+rVV10": 0, "energy_eV": {"r²SCAN+rVV10": 1.12, "RPBE": 0.64, "rev-vdW-DF2": 0.99, "HSE06": 0.93}, "methods_on_the_sign": "they agree", "bonds_cut": {"Hf–O": 1}, "its_ligands": "It had 2 of its 2 ligands already.", "atoms_tried": 6, "largest_move_of_the_rest_Å": 2.02}]}, "the_modified_layer": {"about": "All in r²SCAN+rVV10, as means over each group. For the surface's own atoms, two numbers are the values before and after the modification. Bonds are judged by distance. A back bond joins two of the starting surface's atoms, other than H and terminal groups, and counts as broken once it's 25% longer or another atom has gone into it. ICOHP (more negative for a stronger covalent bond, and not a bond energy) and the bond order ICOBI come from our DFT code's own, still provisional projection, and compare only between bonds of the same elements. Bader's charges are left out where their basins are in doubt. Löwdin's depend on the projection, and show only trends.", "added_atoms": [{"atoms": "7 Cl, bonded to 1 Hf", "height_over_those_Å": 0.89, "Bader_charge_e": -0.66, "Löwdin_charge_e": -0.34, "Cl–Hf": {"length_Å": 2.437, "range_Å": [2.3, 2.56], "ICOHP_eV": -4.79, "ICOBI": 0.81}}, {"atoms": "2 Cl, bonded to 2 Hf", "height_over_those_Å": 1.85, "Bader_charge_e": -0.69, "Löwdin_charge_e": -0.33, "Cl–Hf": {"length_Å": 2.64, "range_Å": [2.55, 2.71], "ICOHP_eV": -3.04, "ICOBI": 0.45}}, {"atoms": "1 Cl, bonded to 2 Hf, with at least one of those over 0.6 Å above it", "height_over_those_Å": 0.02, "Bader_charge_e": -0.73, "Löwdin_charge_e": -0.36, "Cl–Hf": {"length_Å": 2.681, "range_Å": [2.61, 2.75], "ICOHP_eV": -2.68, "ICOBI": 0.36}}, {"atoms": "1 Cl, bonded to 1 Hf, with at least one of those over 0.6 Å above it", "height_over_those_Å": -1.66, "Bader_charge_e": -0.71, "Löwdin_charge_e": -0.4, "Cl–Hf": {"length_Å": 2.554, "ICOHP_eV": -3.51, "ICOBI": 0.53}}, {"atoms": "1 Cl, bonded to 1 H", "height_over_those_Å": -0.03, "Bader_charge_e": -0.36, "Löwdin_charge_e": -0.17, "Cl–H": {"length_Å": 1.31, "ICOHP_eV": -7.43, "ICOBI": 0.83}}, {"atoms": "11 H, bonded to 1 O", "height_over_those_Å": 0.51, "Bader_charge_e": 0.63, "Löwdin_charge_e": 0.4, "H–O": {"length_Å": 0.981, "ICOHP_eV": -8.85, "ICOBI": 0.72}}, {"atoms": "1 H, bonded to 1 Cl", "height_over_those_Å": 0.03, "Bader_charge_e": 0.36, "Löwdin_charge_e": 0.25, "H–Cl": {"length_Å": 1.31, "ICOHP_eV": -7.43, "ICOBI": 0.83}}], "lowest_and_highest_added_atom_over_the_starting_top_Å": [-1.63, 4.37], "mean_distance_to_the_nearest_like_added_atom_Å": {"H": 2.11, "Cl": 3.36}, "the_surface's_atoms": [{"atoms": "4 Hf, bonded to 1 Cl of the added atoms", "rise_Å": -0.04, "Bader_charge_e": [2.67, 2.68], "change_of_Löwdin_charge_e": -0.09, "back_bonds_an_atom": {"before": 5.8, "kept": 5.5, "broken": 0.2, "new": {"O": 0.2}}, "kept_back_bonds": {"to": "O", "length_Å": [2.138, 2.136], "ICOHP_eV": [-4.74, -4.52], "ICOBI": [0.605, 0.548]}}, {"atoms": "2 Hf, bonded to 2 Cl of the added atoms", "rise_Å": -0.11, "Bader_charge_e": [2.65, 2.68], "change_of_Löwdin_charge_e": -0.09, "back_bonds_an_atom": {"before": 5.0, "kept": 4.0, "broken": 1.0, "new": {"O": 0.5}}, "kept_back_bonds": {"to": "O", "length_Å": [2.066, 2.127], "ICOHP_eV": [-5.4, -4.74], "ICOBI": [0.684, 0.586]}}, {"atoms": "1 lifted Hf, bonded to 6 Cl of the added atoms", "rise_Å": 3.87, "Bader_charge_e": [2.67, 2.47], "change_of_Löwdin_charge_e": -0.39, "back_bonds_an_atom": {"before": 6.0, "kept": 0.0, "broken": 6.0}}, {"atoms": "3 O, bonded to 1 H of the added atoms", "rise_Å": -0.13, "Bader_charge_e": [-1.35, -1.33], "change_of_Löwdin_charge_e": 0.03, "back_bonds_an_atom": {"before": 3.0, "kept": 2.7, "broken": 0.3}, "kept_back_bonds": {"to": "Hf", "length_Å": [2.197, 2.269], "ICOHP_eV": [-4.41, -3.29], "ICOBI": [0.574, 0.386]}}, {"atoms": "4 O, bonded to 2 H of the added atoms", "rise_Å": 0.48, "Bader_charge_e": [-1.29, -1.26], "change_of_Löwdin_charge_e": 0.06, "back_bonds_an_atom": {"before": 2.0, "kept": 0.8, "broken": 1.2, "new": {"Hf": 0.2}}, "kept_back_bonds": {"to": "Hf", "length_Å": [1.952, 2.224], "ICOHP_eV": [-7.35, -3.64], "ICOBI": [0.987, 0.399]}}], "broken_back_bonds_in_the_cell": 9, "held_by_hydrogen_bonds_alone": {"HCl": 1}}, "levels_eV": {"about": "The edges are the highest filled and lowest empty levels on the mesh, from the vacuum over the top face. The whole slab's are often states of its untreated back, so the upper half's take only levels with a third or more of their weight above about the starting slab's middle, and can jump by 1 eV or more as a level crosses that share. They are a thin slab's, which may be surface states, and aren't the bulk's ionisation energy or electron affinity.", "edges": {"r²SCAN+rVV10": {"before": {"whole_slab": [-7.07, -2.8], "upper_half": [-7.07, -2.8]}, "after": {"whole_slab": [-8.24, -3.65], "upper_half": [-8.24, -3.65]}}, "HSE06": {"before": {"whole_slab": [-7.76, -2.43], "upper_half": [-7.76, -2.43]}, "after": {"whole_slab": [-8.89, -3.27], "upper_half": [-8.89, -3.27]}}}, "rise_of_the_vacuum_level_over_the_held_atoms'_potential": {"r²SCAN+rVV10": 1.01, "RPBE": 1.08, "rev-vdW-DF2": 0.92, "HSE06": 1.06}}, "other_structures": {"others_that_r²SCAN+rVV10_relaxed_to_within_0.01_to_0.2_eV_a_cell": 1, "some_with_other_sites_or_bonds (which needn't be the next lowest)": [{"r²SCAN+rVV10_energy_above_this_one_eV_a_cell": 0.37, "added_atoms": "11 H bonded to 1 O; 5 Cl bonded to 1 Hf; 3 Cl bonded to 2 Hf; 2 Cl bonded to 1 Hf, with at least one of those over 0.6 Å above it; 1 Cl bonded to 1 H; 1 Cl bonded to 2 Hf, with at least one of those over 0.6 Å above it; 1 H bonded to 1 Cl. Broken bonds of the surface's own: 12. New ones: 5."}, {"r²SCAN+rVV10_energy_above_this_one_eV_a_cell": 0.53, "added_atoms": "12 H bonded to 1 O; 6 Cl bonded to 1 Hf; 4 Cl bonded to 2 Hf; 1 Cl bonded to 1 Hf, with at least one of those over 0.6 Å above it; 1 Cl bonded to 2 Hf, with at least one of those over 0.6 Å above it. Broken bonds of the surface's own: 14. New ones: 4."}, {"r²SCAN+rVV10_energy_above_this_one_eV_a_cell": 0.78, "added_atoms": "11 H bonded to 1 O; 6 Cl bonded to 1 Hf; 3 Cl bonded to 2 Hf, with at least one of those over 0.6 Å above it; 2 Cl bonded to 2 Hf; 1 Cl bonded to 1 H; 1 H bonded to 1 Cl. Broken bonds of the surface's own: 10. New ones: 5."}]}, "structure": {"about": "Relaxed in r²SCAN+rVV10, in Cartesian Å, and without its 52 deepest atoms.", "cell": [[11.045, 0.0, 0.0], [-0.301, 10.819, 0.0], [0.0, 0.0, 31.0]], "added": ["Cl 9.72 9.59 17.51", "Cl 8.49 1.88 16.74", "H 0.20 3.13 15.49", "Cl 0.14 4.43 15.46", "Cl 6.84 9.75 15.37", "Cl 0.44 1.03 15.08", "H 5.26 2.60 14.56", "H 6.90 7.24 14.09", "H 6.58 1.87 14.08", "Cl 9.84 9.02 14.00", "Cl 2.37 6.96 13.82", "H 8.39 7.66 13.78", "H 6.23 10.32 13.54", "H 10.31 4.30 13.52", "Cl 8.55 1.40 13.45", "Cl 2.91 3.02 13.39", "Cl 3.01 10.50 13.10", "H 8.94 3.79 12.93", "H 0.83 8.89 12.84", "Cl 6.04 4.74 12.68", "H 5.60 9.56 12.32", "H 1.32 1.03 12.23", "Cl 5.19 7.75 11.96", "H 4.19 5.20 11.51"], "others": ["Hf 9.07 10.80 15.66", "O 5.60 1.89 13.99", "O 7.66 7.05 13.52", "O 9.80 4.16 12.69", "O 6.00 10.45 12.58", "Hf 4.74 1.64 11.95", "O 0.92 8.70 11.89", "O 0.94 5.06 11.78", "O 9.38 6.82 11.56", "Hf 1.99 6.78 11.49", "Hf 7.35 6.51 11.38", "O 1.48 1.21 11.29", "O 9.63 10.55 11.26", "Hf 7.94 0.21 11.21", "O 6.49 1.90 11.10", "Hf 1.94 3.44 11.08", "O 3.34 5.28 11.04", "O 7.92 8.77 10.88", "Hf 10.03 8.57 10.71", "Hf 10.24 5.14 10.69", "O 8.25 4.74 10.68", "O 3.81 2.77 10.62", "Hf 2.32 10.01 10.61", "O 4.41 0.20 10.56", "O 0.02 3.14 10.22", "O 2.89 8.13 10.22", "O 8.82 1.76 10.18", "O 0.38 6.93 10.03", "Hf 10.72 1.09 9.94", "O 0.47 9.93 9.73", "Hf 7.39 3.20 9.60", "O 5.77 4.38 9.57", "O 6.68 10.48 9.55", "O 6.81 6.85 9.45", "O 2.05 4.11 9.13", "Hf 4.03 3.97 8.79", "Hf 7.34 8.69 8.78", "O 9.39 8.14 8.77", "O 10.33 5.06 8.67", "Hf 5.22 0.33 8.64", "O 2.82 10.19 8.55"]}, "run_times": ["r²SCAN+rVV10 relaxation of the starting surface in our DFT code, with other functionals' single points (93 atoms): 1,091 s on 16 vCPUs (AMD EPYC).", "r²SCAN+rVV10 relaxations of a gas in our DFT code, with other functionals' single points, 3 runs (2 to 5 atoms): 191 to 800 s each on 8 vCPUs (AMD EPYC).", "relaxations with the treatment undone, on the learned potential PET-MAD-S (1.6): 44 s on 16 vCPUs (AMD EPYC).", "HSE06 single points in our DFT code, from r²SCAN+rVV10's states (93 atoms): 49 s on one H200.", "basin hopping on the learned potentials PET-MAD-XS and PET-MAD-S (1.6), 5 runs (117 atoms): 3,814 to 6,432 s each on 16 vCPUs (AMD EPYC).", "random changes to structures, with no calculation, 2 runs: 7 to 8 s each on 4 vCPUs (AMD EPYC).", "relaxations with a learned potential, and not DFT, 7 runs (117 atoms): 3 to 35 s each on one shared H100.", "r²SCAN+rVV10 relaxations of a coverage's candidates in our DFT code, with other functionals' single points, 4 runs (117 atoms): 2,255 to 7,748 s each on 16 vCPUs (AMD EPYC 9755, Intel Xeon).", "r²SCAN+rVV10 relaxations of the surfaces that products leave behind, in our DFT code, with other functionals' single points (114 atoms): 3,994 s on 16 vCPUs (Intel Xeon).", "HSE06 single points in our DFT code, from r²SCAN+rVV10's states (117 atoms): 167 s on one H100."]}